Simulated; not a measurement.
{"formula": "Li2TlSbCl6", "space_group": "R-3", "property": "effective masses", "method": {"name": "r²SCAN+rVV10 without spin–orbit coupling or phonons, as the bare bands' conductivity masses, averaged over each edge's carriers at 300 K", "program": "The DFT code and BoltzTraP2 26.3.1", "known_error": "Without spin–orbit coupling, masses in compounds of Tl, Pb, Bi, Po or At can be far off, and in our tests on two lead chalcogenides were about four times the measured ones or more."}, "notes": ["A carrier's mass is the harmonic mean over directions.", "The distance to the next band is the least at one k-point, among the states within 0.1 eV of the edge.", "Spin–orbit coupling on its heavy atoms can change the masses markedly.", "The remaining notes are on the crystal's structure and ground state.", "Without spin–orbit coupling, the gap in r²SCAN+rVV10 of a halide of Tl or Pb is typically about 10% too narrow.", "With spin–orbit coupling a gap in r²SCAN+rVV10 is usually too narrow, so it needn't be nearer the real one than the gap without."], "structure": {"cell": {"a": 6.507, "c": 22.687}, "sites": [["Li", "6c", 0, 0, 0.1705], ["Tl", "3a", 0, 0, 0], ["Sb", "3b", 0, 0, 0.5], ["Cl", "18f", -0.0021, 0.3413, 0.5637]], "relaxed_in": "r²SCAN+rVV10", "starting_structure": "a calculated one from the Alexandria database"}, "values": {"electron_mass_mₑ": 1.0, "electron_masses_by_direction_mₑ": {"in the ab plane": 1.0, "along c": 0.98}, "electron_density_of_states_mass_mₑ": 1.8, "effective_density_of_conduction_states_at_300_K_per_cm3": 6.3e+19, "conduction_bottom_at": "Γ", "distance_to_the_next_conduction_band_eV": 0.13, "hole_mass_mₑ": 0.83, "hole_masses_by_direction_mₑ": {"in the ab plane": 1.0, "along c": 0.62}, "hole_density_of_states_mass_mₑ": 0.81, "effective_density_of_valence_states_at_300_K_per_cm3": 1.8e+19, "valence_top_at": "Γ", "distance_to_the_next_valence_band_eV": 1.67}, "ground_state": {"method": "r²SCAN+rVV10", "program": "dft", "energy_above_hull_meV_per_atom": 50, "magnetic_order": "none"}, "run_times": {"this_property": ["r²SCAN+rVV10 single point with band energies (10 atoms, 36 k-points, bands at 35 k-points): 13 s on 4 vCPUs (Intel Xeon).", "r²SCAN+rVV10 single point with band energies, 4 runs (10 atoms, 36 k-points): from 8 s (bands at 263 k-points) to 14 s (bands at 320 k-points) on 16 vCPUs (Intel Xeon), summing to 46 s.", "BoltzTraP2, band interpolation and Boltzmann transport (10 atoms, 4 bands, 529 irreducible k-points): 6 s on 4 vCPUs (AMD EPYC).", "Together these used 14 vCPU-minutes."]}}